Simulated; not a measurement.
{"material": "amorphous Ge₃₁As₁₉Se₅₀", "nominal_atomic_percent": {"As": 19.0, "Ge": 31.0, "Se": 50.0}, "how_its_cells_were_made": "A learned potential (a NEP) cooled 6 melts of about 100 atoms (starting temperature 1200 K) at 0.7 K/ps, under 0.3 GPa, and another, PET-MAD, annealed them. VASP, in r²SCAN+rVV10 without spin, then relaxed each glass's atoms and volume at 0 K. The melts were cooled under a load, which was chosen to bring six trial glasses near their measured densities. So fast a quench leaves more disorder than a real glass has, and the composition may really crystallise or unmix.", "cell": "Number 4 of 6. One cell's values scatter about the glass's.", "atoms_in_the_cell": {"As": 20, "Ge": 32, "Se": 52}, "structure": {"method": "A learned potential's quench, last relaxed in r²SCAN+rVV10 by our DFT code.", "cubic_cell_side_angstrom": 14.172, "positions_angstrom": {"As": [[1.08, 1.95, 12.51], [0.04, 7.84, 2.39], [6.33, 6.35, 2.28], [0.7, 5.01, 9.89], [5.48, 5.35, 4.35], [0.81, 9.79, 1.08], [7.13, 3.54, 4.96], [7.17, 3.46, 10.7], [10.94, 12.22, 5.77], [6.53, 5.13, 9.0], [0.07, 6.85, 8.35], [9.95, 8.4, 5.69], [6.8, 12.46, 0.59], [1.67, 13.28, 0.19], [12.39, 12.54, 2.06], [14.0, 13.96, 12.77], [0.84, 12.33, 11.08], [8.35, 6.63, 10.16], [5.59, 4.08, 1.48], [13.02, 11.03, 0.21]], "Ge": [[12.94, 8.89, 4.25], [11.41, 12.36, 11.33], [12.71, 7.45, 10.16], [6.6, 13.72, 6.54], [7.65, 2.08, 2.84], [11.62, 10.93, 3.74], [5.59, 2.64, 8.12], [2.9, 4.86, 8.87], [8.81, 8.28, 3.52], [9.38, 13.83, 4.72], [4.0, 12.67, 4.64], [10.22, 5.07, 9.6], [3.12, 7.86, 7.09], [6.41, 14.11, 2.48], [10.28, 10.04, 10.87], [4.53, 9.26, 0.03], [8.83, 14.16, 12.44], [7.12, 12.06, 9.83], [13.48, 3.54, 8.44], [11.21, 0.67, 0.47], [0.21, 3.35, 1.96], [12.68, 2.24, 4.9], [1.4, 10.98, 6.26], [6.47, 7.23, 5.6], [7.85, 10.16, 13.11], [14.03, 0.17, 8.14], [5.44, 10.64, 6.73], [2.84, 5.81, 0.55], [3.71, 13.31, 8.5], [11.31, 9.29, 0.57], [1.15, 8.5, 13.15], [0.5, 13.35, 2.41]], "Se": [[4.14, 0.37, 2.99], [4.58, 11.49, 0.97], [7.87, 9.78, 10.59], [2.75, 9.08, 5.15], [1.8, 8.47, 8.97], [8.6, 6.61, 6.53], [13.21, 12.17, 9.4], [2.29, 4.46, 2.44], [1.72, 11.77, 3.74], [10.05, 1.95, 12.84], [9.96, 1.32, 3.05], [9.91, 12.77, 14.03], [7.74, 11.47, 7.48], [11.05, 8.72, 9.04], [13.45, 9.75, 6.37], [13.6, 9.16, 11.62], [1.01, 6.14, 13.26], [0.6, 1.39, 3.43], [9.67, 10.22, 2.21], [9.4, 13.43, 10.19], [13.56, 3.05, 13.94], [3.21, 9.27, 12.22], [12.66, 1.66, 9.61], [5.24, 2.25, 5.71], [12.65, 4.31, 3.12], [9.91, 8.59, 12.92], [0.4, 2.86, 6.46], [4.63, 4.82, 13.54], [6.49, 14.0, 12.86], [2.91, 14.08, 6.43], [11.65, 4.92, 7.66], [3.42, 7.87, 1.68], [8.05, 5.28, 12.09], [7.5, 12.53, 3.98], [4.57, 5.96, 10.19], [6.55, 8.2, 13.75], [12.23, 7.22, 1.19], [5.81, 0.3, 8.99], [2.2, 14.12, 10.24], [5.51, 8.19, 7.63], [12.88, 13.58, 5.85], [8.77, 6.21, 2.38], [11.66, 6.97, 4.84], [4.14, 11.05, 8.89], [6.64, 9.09, 4.1], [2.67, 1.27, 0.03], [11.79, 5.62, 11.39], [7.72, 3.24, 0.74], [8.68, 0.92, 6.58], [3.29, 2.58, 8.85], [9.2, 2.91, 9.54], [2.94, 5.58, 6.59]]}}, "density": {"method": "The volume that VASP's r²SCAN+rVV10 gave after the learned potential's quench.", "known_error": "It was about 4% under the measured density in 32 chalcogenide glasses and films.", "g_per_cm3": 4.63}, "thermal_conductivity": {"method": "Calculated by the harmonic theory of Allen and Feldman, in r²SCAN+rVV10 without spin, by our plane-wave PAW DFT code. That relaxed the cell's atoms again at its volume, to 0.003 eV/Å, and found its force constants by perturbation theory, at 300 eV and Γ. They were interpolated to 4×4×4 wavevectors, with the long-ranged forces of the Born charges. A mode's diffusivity sums its couplings to the others by the heat flux, and we gave that sum's delta function a Gaussian's standard deviation of 0.4 meV, which is four spacings of the lower half of the modes. The modes have Bose–Einstein statistics, and the structure is frozen at every temperature. Anharmonicity, the long free paths of sound waves, any electrons' heat and a film's interfaces are left out.", "known_error": "It usually reads low, and it failed its check on changes. For about 35 chalcogenide glasses and films at room temperature, it gave a median of about 0.75 of the measured value, and 0.6 to 1.15 for eight in ten. Most bulk selenides read about 0.7, as did Ge₂Sb₂Te₅, the best-measured film, while one laboratory's films and two Te-rich glasses mostly read high. It followed the changes among bulk Ge–Ga–Se glasses, but among like tellurides it did worse than assuming none. Other temperatures are unchecked, and many such glasses soften or crystallise below 600 K.", "at_300_k_w_per_m_k": 0.185, "along_x_y_and_z_at_300_k_w_per_m_k": [0.207, 0.188, 0.16], "by_temperature_w_per_m_k": {"100 K": 0.163, "150 K": 0.175, "200 K": 0.181, "250 K": 0.183, "300 K": 0.185, "400 K": 0.187, "500 K": 0.187, "600 K": 0.188}}, "dielectric_response": {"method": "Perturbation theory in r²SCAN+rVV10 by our DFT code, on one shifted k-point, with the ions' part from the harmonic modes at Γ. One soft mode can dominate that part in a cell.", "known_error": "These weren't checked against measurements, and defect levels in a quenched cell's gap can inflate them. In 99 chalcogenide cells the electronic constant was a median 6% above that of a method in VASP, and the static one 9%. In this cell, the program warned that the k-points may be too few for this response.", "electronic_dielectric_constant": 9.78, "static_dielectric_constant": 14.7, "mean_born_charges_e": {"As": 0.56, "Ge": 2.33, "Se": -1.65}}, "run_times": ["r²SCAN+rVV10 relaxation, perturbation theory with a field and Allen–Feldman sums in our DFT code (104 atoms): 1,197 s on 16 vCPUs (AMD EPYC)."]}